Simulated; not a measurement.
{"material": "amorphous La₀.₅Sm₀.₅O₁.₀₉N₀.₂₇ on Si", "family": "amorphous insulators on silicon, germanium and other cubic channels", "design": {"channel": "Si", "host": "La", "guest": "Sm", "share": 0.5, "nitrogen": 0.2}, "what": "one cell of amorphous La₀.₅Sm₀.₅O₁.₀₉N₀.₂₇", "formula": "La19Sm19N10O42", "method": "Quenched from the melt with the learned potential PET-MAD, which also gave the vibrations, and relaxed with its cell in r²SCAN (our DFT code). The gap with vibrations is from one snapshot, so its difference from the gap at rest is noisy. A gap is at Γ. It passes over one filled level for every 20 anions, and up to as many empty ones that are spread over fewer than ten atoms. The optical permittivity is from r²SCAN in VASP.", "check_against_measurements": {"summary": "This method failed its check, against internal photoemission from one group on 12 channels and photoemission from seven groups on silicon. Between channels, a change in the insulator's conduction edge over the channel's valence edge was 0.68 eV off (root mean square), where 0.5 was allowed and predicting no change gives 0.70. A change of insulator was 0.69 eV off for electrons, against 0.64, and 0.87 for holes, against 0.92. Without silica, both were about twice as far off as predicting no change. Against internal photoemission, the conduction edges of insulators other than silica lay 0.5 eV too low on silicon, on average, and 0.5 eV too high on germanium. Barriers for holes were 0.7 eV too high on average, and Al₂O₃'s and HfO₂'s on silicon 0.9 to 2.3 eV too high. Nine of the alloy channels weren't compared, SiGe among them. The channel's gap, which the barrier for electrons subtracts, is unchecked, as are the density, the permittivity and the bonds.", "properties": {}}, "known_limit": "Where our DFT code holds a lanthanide's 4f shell in the core, it uses pslibrary's PAW files with an added f projector. That projector was set by agreement with VASP, so a repeat in VASP isn't wholly independent.", "caveats": ["The learned potential treated Sm as Y. DFT has Sm with its 4f shell in the core, so the edges leave out any 4f levels.", "By our own rule, a cell is partly crystallised if its cations' strongest Bragg peak is over half a perfect crystal's. Glassy ones have 0.15 to 0.4 of it, and some lie between.", "The hybrid's gaps of these glasses can miss those of real films by about 2 eV either way. Silica's is 9.9 eV against a measured 8.9 (Afanas'ev and Stesmans, 2000)."], "quench_ps": 13.8, "partly_crystallised": false, "density_g_cm3": 6.43, "optical_permittivity_zz": 4.697, "gap_ev": {"r2scan": 2.587, "hse06": 3.315, "dielectric_dependent_pbe0": 3.766, "dielectric_dependent_pbe0_with_vibrations": 3.536}, "cations": {"La": {"anions_around": 5.632, "median_bond_angstrom": 2.447}, "Sm": {"anions_around": 5.474, "median_bond_angstrom": 2.349}}, "largest_force_left_ev_angstrom": 0.055, "structure_from_learned_potential": {"lattice_angstrom": [[11.613, 0.0, 0.0], [0.0, 11.613, 0.0], [0.0, 0.0, 11.613]], "sites_fractional": [["Sm", 0.6742, 0.4579, 0.1579], ["La", 0.7977, 0.2416, 0.3413], ["Sm", 0.0145, 0.4527, 0.1626], ["O", 0.4351, 0.6658, 0.0254], ["O", 0.2311, 0.3334, 0.4615], ["O", 0.8699, 0.2431, 0.7463], ["N", 0.867, 0.8807, 0.2468], ["N", 0.352, 0.3653, 0.8989], ["La", 0.5222, 0.9911, 0.6022], ["O", 0.7025, 0.8939, 0.9991], ["Sm", 0.8814, 0.7183, 0.1497], ["O", 0.6942, 0.687, 0.2187], ["O", 0.132, 0.3117, 0.7186], ["N", 0.7291, 0.2664, 0.1472], ["La", 0.9138, 0.7724, 0.6063], ["N", 0.6004, 0.1683, 0.9436], ["O", 0.3717, 0.1852, 0.2482], ["O", 0.4365, 0.9108, 0.966], ["N", 0.426, 0.0862, 0.7582], ["La", 0.5504, 0.1841, 0.1385], ["O", 0.7604, 0.718, 0.4942], ["O", 0.9249, 0.7428, 0.965], ["La", 0.7812, 0.263, 0.9428], ["Sm", 0.8095, 0.1093, 0.6125], ["La", 0.3212, 0.0098, 0.3126], ["O", 0.2499, 0.8481, 0.7837], ["O", 0.0132, 0.6301, 0.257], ["La", 0.2939, 0.3026, 0.0855], ["O", 0.183, 0.5026, 0.0759], ["La", 0.825, 0.5542, 0.4021], ["N", 0.4737, 0.4094, 0.144], ["Sm", 0.2034, 0.8932, 0.6085], ["N", 0.4653, 0.5359, 0.4902], ["La", 0.1486, 0.4401, 0.8794], ["O", 0.176, 0.0592, 0.7099], ["O", 0.276, 0.5926, 0.3163], ["La", 0.5489, 0.8137, 0.1185], ["O", 0.151, 0.07, 0.3691], ["O", 0.54, 0.8202, 0.4916], ["Sm", 0.4816, 0.4946, 0.9579], ["O", 0.8513, 0.5299, 0.0936], ["La", 0.8218, 0.5809, 0.8853], ["O", 0.7302, 0.9951, 0.7435], ["O", 0.9443, 0.3914, 0.3363], ["N", 0.9064, 0.0697, 0.9692], ["La", 0.6075, 0.3759, 0.5349], ["Sm", 0.8495, 0.8983, 0.8702], ["O", 0.8433, 0.9549, 0.5004], ["O", 0.2421, 0.6118, 0.8155], ["O", 0.4364, 0.329, 0.6436], ["Sm", 0.4062, 0.7066, 0.4186], ["Sm", 0.5852, 0.9886, 0.8727], ["O", 0.9996, 0.3229, 0.9903], ["La", 0.0366, 0.15, 0.8153], ["Sm", 0.9798, 0.9762, 0.3677], ["Sm", 0.7979, 0.0192, 0.1323], ["N", 0.9312, 0.1243, 0.2506], ["Sm", 0.1024, 0.7394, 0.8675], ["O", 0.129, 0.298, 0.2005], ["O", 0.0718, 0.836, 0.4772], ["O", 0.7788, 0.7329, 0.7604], ["O", 0.2685, 0.7132, 0.5431], ["Sm", 0.3915, 0.7462, 0.8523], ["La", 0.9484, 0.4025, 0.6297], ["Sm", 0.4825, 0.2546, 0.8152], ["N", 0.7616, 0.4794, 0.5964], ["La", 0.2763, 0.1999, 0.6119], ["O", 0.1904, 0.1315, 0.9813], ["La", 0.7053, 0.8623, 0.3688], ["La", 0.3398, 0.5139, 0.6557], ["O", 0.6828, 0.4208, 0.3475], ["O", 0.5221, 0.8402, 0.741], ["La", 0.6185, 0.6825, 0.6426], ["O", 0.0068, 0.8709, 0.7555], ["O", 0.6166, 0.9951, 0.2202], ["O", 0.4841, 0.5903, 0.7739], ["O", 0.9941, 0.5887, 0.5243], ["O", 0.9939, 0.548, 0.7985], ["Sm", 0.2732, 0.665, 0.1309], ["O", 0.9431, 0.213, 0.5106], ["O", 0.6602, 0.1646, 0.5195], ["O", 0.3393, 0.0011, 0.5144], ["Sm", 0.0805, 0.25, 0.3747], ["Sm", 0.2926, 0.0086, 0.8756], ["La", 0.3757, 0.4189, 0.3412], ["O", 0.1968, 0.7826, 0.0168], ["Sm", 0.0337, 0.1634, 0.093], ["O", 0.6659, 0.4532, 0.9505], ["O", 0.3829, 0.8078, 0.2494], ["Sm", 0.1205, 0.6617, 0.414]]}, "structure_after_r2scan": {"lattice_angstrom": [[11.986, -0.055, 0.122], [-0.055, 11.528, -0.153], [0.122, -0.153, 11.793]], "sites_fractional": [["Sm", 0.6666, 0.4749, 0.1642], ["La", 0.7985, 0.2496, 0.3383], ["Sm", 0.0193, 0.4564, 0.1734], ["O", 0.4314, 0.6713, 0.016], ["O", 0.2302, 0.3441, 0.4694], ["O", 0.8706, 0.2541, 0.7557], ["N", 0.8562, 0.8884, 0.2437], ["N", 0.3568, 0.3392, 0.904], ["La", 0.4992, 0.0014, 0.5816], ["O", 0.7021, 0.8946, 0.992], ["Sm", 0.8796, 0.7169, 0.15], ["O", 0.6918, 0.6842, 0.2016], ["O", 0.1268, 0.3165, 0.7094], ["N", 0.7159, 0.2587, 0.1516], ["La", 0.8899, 0.8032, 0.6078], ["N", 0.6177, 0.1725, 0.9332], ["O", 0.3861, 0.21, 0.2714], ["O", 0.4502, 0.9122, 0.9569], ["N", 0.4372, 0.0875, 0.756], ["La", 0.5431, 0.1887, 0.13], ["O", 0.7542, 0.7192, 0.4884], ["O", 0.9216, 0.7309, 0.962], ["La", 0.777, 0.2727, 0.9547], ["Sm", 0.7982, 0.1224, 0.6149], ["La", 0.3156, 0.0243, 0.2736], ["O", 0.2501, 0.8549, 0.803], ["O", 0.9975, 0.6286, 0.2723], ["La", 0.2885, 0.3004, 0.0919], ["O", 0.1817, 0.4978, 0.0725], ["La", 0.83, 0.5498, 0.4168], ["N", 0.4731, 0.4209, 0.1439], ["Sm", 0.1887, 0.898, 0.6265], ["N", 0.4604, 0.5445, 0.4832], ["La", 0.1639, 0.4287, 0.8758], ["O", 0.1851, 0.0712, 0.7349], ["O", 0.2638, 0.5952, 0.317], ["La", 0.5472, 0.8232, 0.1078], ["O", 0.1386, 0.0645, 0.3092], ["O", 0.5371, 0.826, 0.4833], ["Sm", 0.4796, 0.4903, 0.958], ["O", 0.859, 0.5079, 0.0874], ["La", 0.8194, 0.5775, 0.8798], ["O", 0.7672, 0.982, 0.7402], ["O", 0.9496, 0.3881, 0.35], ["N", 0.9229, 0.0631, 0.9785], ["La", 0.5994, 0.377, 0.5232], ["Sm", 0.8627, 0.8974, 0.8811], ["O", 0.8154, 0.9602, 0.4921], ["O", 0.2479, 0.607, 0.8153], ["O", 0.4293, 0.3332, 0.6339], ["Sm", 0.395, 0.7183, 0.4143], ["Sm", 0.5991, 0.9849, 0.8532], ["O", 0.0973, 0.2557, 0.968], ["La", 0.0254, 0.1516, 0.8159], ["Sm", 0.9662, 0.9869, 0.3705], ["Sm", 0.791, 0.0341, 0.1306], ["N", 0.922, 0.1364, 0.2465], ["Sm", 0.1046, 0.7311, 0.872], ["O", 0.1265, 0.2966, 0.2039], ["O", 0.0574, 0.8479, 0.4875], ["O", 0.7732, 0.7185, 0.7531], ["O", 0.2611, 0.7192, 0.5502], ["Sm", 0.3974, 0.7477, 0.8413], ["La", 0.9532, 0.4097, 0.6408], ["Sm", 0.4995, 0.2605, 0.8014], ["N", 0.7635, 0.4525, 0.5849], ["La", 0.2736, 0.2068, 0.6176], ["O", 0.2662, 0.0898, 0.0785], ["La", 0.6969, 0.8579, 0.3605], ["La", 0.3377, 0.5173, 0.6401], ["O", 0.6863, 0.4278, 0.3462], ["O", 0.5244, 0.8439, 0.7228], ["La", 0.6122, 0.6872, 0.6323], ["O", 0.0176, 0.8622, 0.7506], ["O", 0.6027, 0.9972, 0.211], ["O", 0.4844, 0.5859, 0.7563], ["O", 0.9836, 0.5983, 0.5428], ["O", 0.9913, 0.5205, 0.8118], ["Sm", 0.2739, 0.6685, 0.1315], ["O", 0.9495, 0.1763, 0.5038], ["O", 0.6359, 0.1669, 0.5403], ["O", 0.3169, 0.014, 0.5144], ["Sm", 0.0843, 0.2509, 0.381], ["Sm", 0.3054, 0.025, 0.8895], ["La", 0.3703, 0.4195, 0.3384], ["O", 0.166, 0.7776, 0.0383], ["Sm", 0.0647, 0.1202, 0.1124], ["O", 0.665, 0.4561, 0.9497], ["O", 0.3818, 0.8154, 0.2395], ["Sm", 0.1101, 0.6682, 0.4269]]}, "run_times": ["r²SCAN and HSE06 on the channel's crystal in our DFT code (8 atoms): 26 s on 16 vCPUs (Intel Xeon).", "melt, quench and vibrations of the glass with PET-MAD, 6 runs (90 atoms): 851 to 1,238 s each on 4 vCPUs (AMD EPYC, Intel Xeon).", "r²SCAN relaxation of the glass in our DFT code, 6 runs (90 atoms): 146 to 1,116 s each on 16 vCPUs (AMD EPYC, Intel Xeon).", "levels of the glass in our DFT code, once with HSE06 and twice with dielectric-dependent PBE0, 6 runs (90 atoms): 323 to 559 s each on 16 vCPUs (AMD EPYC).", "melt and quench of the insulator on the channel with PET-MAD, 10 runs (207 atoms): 811 to 1,069 s each on 16 vCPUs (AMD EPYC, Intel Xeon).", "r²SCAN relaxation of the stack in our DFT code, 10 runs (207 atoms): 183 to 457 s each on 16 vCPUs (AMD EPYC, Intel Xeon)."]}